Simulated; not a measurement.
{"formula": "Au4In2SnBi", "space_group": "Fmmm", "property": "optical response and colour of a metal", "method": {"name": "r²SCAN", "program": "dft", "known_error": "In our tests on 21 metals, its reflectance near 633 nm missed the measured one by 4 percentage points in the median, but by 19 to 28 in copper, TiN and AuAl₂, and in an earlier test by 38 in VN."}, "notes": ["The spectrum is that of independent particles, without local fields or spin–orbit coupling. The free electrons' damping isn't calculated, but taken as 0.1 eV. The transitions between bands are smeared by 0.1 eV, and their lifetimes, which would smooth peaks and dips, are left out.", "A reflectance is a flat surface's at normal incidence, and the colour is that of its mirror reflection in daylight. They and ε are means over polarisations. The film is free-standing and has that mean ε, and the sunlight is AM1.5G. The sphere is far smaller than the wavelength, and a value for a range is a mean over photon energy. The dip is the lowest clear local minimum from 390 to 750 nm, and its place is only rough.", "r²SCAN puts the filled d bands of Au too high, so any transitions from them begin too low, in a true metal by some tenths of an eV.", "The lowest plasmon is taken as the first energy at which ε₁ rises through zero with an ε₂ under 2, or under 5 if that zero is sharp. The strongest peak of energy loss can lie far higher. Over 8 eV ε₁ often grazes zero, so the plasmon can be many eV wide, and another zero could have counted. Its energy hasn't been tested against measurement."], "values": {"unscreened_plasma_energy_of_free_electrons_eV": 8.36, "least_unscreened_plasma_energy_over_polarisations_eV": 8.15, "polarisation_of_plasmon_and_onset": "none, as they are those of the mean ε", "lowest_plasmon_eV": 9.86, "interband_onset_eV": null, "reflectance_percent": {"450 nm": 83, "550 nm": 82, "633 nm": 77, "650 nm": 77}, "permittivity_at_633_nm": {"ε1": -25, "ε2": 26}, "dip_in_reflectance": {"wavelength_nm": 660, "reflectance_percent": 77}, "interband_ε2": {"0.5 eV": 104, "0.75 eV": 38, "1 eV": 22, "1.25 eV": 20, "1.5 eV": 24, "2 eV": 25, "3 eV": 5.5, "5 eV": 3.3}, "plasmonic_quality_−ε1/ε2_at_633_nm": 0.93, "colour_CIELAB": {"L*": 92, "a*": -2, "b*": -1, "C*": 3}, "sunlight_absorbed_by_an_opaque_piece_percent": 16, "daylight_through_a_10_nm_film_percent": 15, "width_of_hyperbolic_range_eV": 0.0, "absorption_of_a_small_sphere_in_water_um2_per_um3": {"400 to 700 nm": 7.3, "700 to 1350 nm": 2.1}, "mean_interband_ε2_from_800_to_2500_nm": 34}, "structure": {"cell": {"a": 7.761, "b": 8.482, "c": 11.484}, "sites": [["Au", "8e", 0.25, 0.25, 0], ["Au", "8i", 0, 0, 0.2422], ["In", "8f", 0.25, 0.25, 0.25], ["Sn", "4a", 0, 0, 0], ["Bi", "4b", 0, 0, 0.5]], "relaxed_in": "r²SCAN", "starting_structure": "a calculated one from the Alexandria database"}, "ground_state": {"method": "r²SCAN", "program": "dft", "energy_above_hull_meV_per_atom": 65, "magnetic_order": "none"}, "notes_on_the_results": {"notes": ["The free electrons' plasma energy is 8.36 eV (8.6 along a, 8.3 along b and 8.2 along c). With the transitions between bands, the lowest plasmon lies at 9.86 eV, where the mean ε₁ rises through zero and ε₂, with the free electrons' part, is 1.1.", "Up to 8 eV, the mean ε₂ of the transitions between bands has local peaks of 25 at 1.9 eV and 3.4 at 5.2 eV. It is already over 1 at 0.3 eV, the lowest energy that is looked at, so no onset is given. A clear window, in which it stays under 1 just above the plasmon, is looked for only where the plasmon lies under 5 eV.", "At 633 nm, depending on the polarisation, it reflects 78% along a, 76% along b and 77% along c, a contrast of 2 points.", "The absorption of a small sphere of it in water has no strong, clear peak between 0.5 and 5 eV, but rises to 152 μm² per μm³ by 5 eV. The sphere's plasmon needs ε₁ near −3.5 and a small ε₂."]}, "run_times": {"this_property": ["r²SCAN single point with independent-particle optics (8 atoms, 300 k-points, 150-point k-mesh for the optics, 122 bands, k·p interpolation between the k-points): 99 s on 4 vCPUs (AMD EPYC)."]}}